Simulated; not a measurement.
{"formula": "Ba2In3Ge2", "space_group": "C2/m", "property": "Bader charges", "method": {"name": "r²SCAN, with Bader's analysis of the density", "program": "our DFT code", "known_error": "In our tests on over 100 crystals, our DFT code's and VASP's mean charges of an element differed by 0.01 e in the median, and by about 0.3 e at most, in perchlorates, where our DFT code's match a calculation with all the electrons."}, "notes": ["A Bader charge is not an oxidation state: in a salt it's usually smaller, and in an alloy it also counts how the atoms share the space.", "Our own script averages the atoms' charges, and gives any maximum of the density on a bond between two like atoms of a non-metal or metalloid to those atoms.", "Electrons between the atoms, as in an electride, count as an atom's unless the density has a maximum there."], "values": {"mean_charges_e": {"Ba": 1.16, "In": -0.17, "Ge": -0.9}, "mean_basin_volumes_Å3": {"Ba": 28.4, "In": 30.8, "Ge": 29.1}}, "structure": {"cell": {"a": 11.78, "b": 4.737, "c": 7.538, "beta": 99.65}, "sites": [["Ba", "4i", 0.3681, 0, 0.6653], ["In", "2a", 0, 0, 0], ["In", "4i", 0.3246, 0, 0.1306], ["Ge", "4i", 0.0755, 0, 0.6391]], "relaxed_in": "r²SCAN", "starting_structure": "a calculated one from the Alexandria database"}, "ground_state": {"method": "r²SCAN", "program": "our DFT code", "energy_above_hull_meV_per_atom": 139, "magnetic_order": "none"}, "run_times": {"this_property": ["Our DFT code, r²SCAN single point with Bader charges (7 atoms, 512 k-points): 20 s on 16 vCPUs (Intel Xeon)."]}}